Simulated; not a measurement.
{"formula": "Zr2AuB2", "space_group": "Cmmm", "property": "electric field gradients and quadrupole couplings", "method": {"name": "r²SCAN", "program": "dft", "known_error": "In our tests on 74 crystals, 83 quadrupole couplings of various elements lay typically 10% from the measured ones, and within 25% four times in five, though small ones can be far off."}, "notes": ["Spin–orbit coupling is left out, which can move the gradients at and beside Au. In our tests it moved some heavy elements' by next to nothing, and Bi's in Bi₂Se₃ by over half."], "caution": "Some of these results are doubtful; see the notes after them.", "structure": {"cell": {"a": 3.137, "b": 13.391, "c": 3.402}, "sites": [["Zr", "4i", 0, 0.1441, 0], ["Au", "2c", 0.5, 0, 0.5], ["B", "4j", 0, 0.2767, 0.5]], "relaxed_in": "r²SCAN", "starting_structure": "a calculated one from the Open Quantum Materials Database"}, "values": {"sites": null}, "ground_state": {"method": "r²SCAN", "program": "dft", "energy_above_hull_meV_per_atom": 61, "magnetic_order": "none"}, "notes_on_the_results": {"notes": ["The gradients are for atoms at rest. Vzz is the tensor's principal value of largest size, in 10²¹ V/m², and η its asymmetry. C_Q is the size of eQVzz/h, for ¹⁹⁷Au, which has spin 3/2 and Q = +547 mb (Stone, IAEA, INDC(NDS)-0833, 2021). None is given as a value, since a gradient at Au didn't settle.", "The gradient at Au didn't settle, since its Vzz of about +1.92 changes by 0.52 on a coarser mesh of k-points.", "Vzz at other sites: Zr +1.97, B −0.64.", "At another element's site that isn't called unsure, a coarser mesh of k-points may change the gradient by up to a quarter, or by 0.04 × 10²¹ V/m² where it is small."]}, "run_times": {"this_property": ["r²SCAN single point with electric field gradients (5 atoms, 5,400 k-points, 800 eV cutoff): 41 s on 16 vCPUs (AMD EPYC).", "r²SCAN single point with electric field gradients (5 atoms, 2,560 k-points, 800 eV cutoff): 38 s on 4 vCPUs (AMD EPYC).", "Together these used 13 vCPU-minutes."]}}